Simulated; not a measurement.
{"formula": "In2O3", "space_group": "Ia-3", "property": "point defect", "of": {"defect": "Na on In's site", "site": ["In", "24d", 0.2839, 0, 0.25]}, "method": {"name": "HSE06 supercell at one k-point, with the atoms relaxed from where r²SCAN left them after a search in PBEsol, and corrected for its size, with r²SCAN's changes of energy in a larger supercell of 160 atoms", "program": "VASP 6.6.1, with our DFT code for the band gap and the permittivities, and pydefect 0.10.1 for the correction", "known_error": "This sort of defect wasn't checked systematically, but donors' levels deeper than 0.1 eV were 0.3 eV from measured ones on average, and anion vacancies' 0.5 eV; it binds localised holes less deeply than our study in r²SCAN, by up to 2 eV in the widest gaps; those tests had no larger supercell and no relaxation in the hybrid. This method failed a later check on impurities of many sorts, though it would have passed without the cases in Ge. It missed 11 of 52 measured levels, and we allowed at most a fifth. With each missed one put at a band edge, it was off by 17% of the gap on average, and a guess of mid-gap by 24%. That leaves out 54 more, which it hadn't settled or hadn't been run for. Of the 33 in hosts other than Ge it missed 2, and was off by 9%, against that guess's 24%."}, "notes": ["The remaining notes are on the crystal's structure and ground state.", "The gap of an oxide of Zn, Cd, In or tetravalent Sn in r²SCAN is often half the real one."], "caution": "Some of these results are doubtful; see the notes after them.", "structure": {"cell": {"a": 10.158}, "sites": [["In", "8a", 0, 0, 0], ["In", "24d", 0.2839, 0, 0.25], ["O", "48e", 0.0954, 0.1402, 0.6321]], "relaxed_in": "r²SCAN", "starting_structure": "a measured one from the Crystallography Open Database"}, "values": {"host_band_gap_eV": 2.6, "stable_charges": [2, 1, 0, -2], "further_charges_may_be_stable": true, "transition_levels": [{"charges": "+2/+1", "above_valence_band_eV": 0.14, "below_conduction_band_eV": 2.45}, {"charges": "+1/0", "above_valence_band_eV": 1.12, "below_conduction_band_eV": 1.48}, {"charges": "0/-2", "above_valence_band_eV": 1.56, "below_conduction_band_eV": 1.03}]}, "ground_state": {"method": "r²SCAN", "program": "our DFT code", "energy_above_hull_meV_per_atom": 0, "magnetic_order": "none"}, "notes_on_the_results": {"notes": ["Charges from +4 to −2 were calculated, in a supercell of 80 atoms whose images lie 10.2 Å apart. There, at one mean-value k-point, away from Γ, VASP relaxed 83 defect structures with PBEsol, and then, with r²SCAN, the best at each charge that the defect held. A relaxation stops, often at its first step in the second functional, once it is predicted to gain under 4 meV more in the first or 8 meV in the second, and that gain is counted. One that runs out of steps may have up to 50 meV left. The size correction (after Kumagai and Oba) uses a static permittivity of 10.5. Each of two sites of In had its own search through the charges. The numbers here are for the site In2, on which the defect costs least in PBEsol at a charge of −2.", "VASP then relaxed the perfect cell and seven of the defect's structures in HSE06, on the same lattice. The perfect cell's atoms hardly moved. The valence-band top is the perfect cell's highest level, moved by r²SCAN's step from its k-point to the true top, and the gap of 2.6 eV is HSE06's by our DFT code.", "With r²SCAN, VASP also relaxed the states that are stable or nearly so in a larger supercell, of 160 atoms whose images lie 14.4 Å apart, and corrected them likewise. That changed their energies by −0.03 eV at 0, −0.05 eV at −1 and +0.01 eV at −2. HSE06 wasn't run in that cell, and its energies at those charges are given the same changes.", "As the Fermi level rises through the gap, the defect's charge goes from +2 to +1, then 0, then −2. (+2/+1) lies 0.14 eV above the valence-band top and 2.45 eV below the conduction-band bottom. (+1/0) lies 1.12 eV above the valence-band top and 1.48 eV below the conduction-band bottom. (0/−2) lies 1.56 eV above the valence-band top and 1.03 eV below the conduction-band bottom. It takes more than one electron at once (negative U), and there the charge −1 lies 0.22 eV higher.", "Counting from the valence-band top, the study from r²SCAN's energies, in the same gap, has (0/−1) at 1.39 eV; (−1/−2) at 1.58 eV. That study's energy at a charge of −1 isn't plain r²SCAN's, whose self-interaction tends to spread a carrier. The trapped hole's energy is taken from its orbital, as calculated in the same structure without that carrier.", "At a charge of −2, it has 6 O at 2.24 to 2.40 Å, where In had 6 O at 2.14 to 2.22 Å. At a charge of 0, it has 6 O at 2.23 to 2.32 Å, where In had 6 O at 2.14 to 2.22 Å, and 2 O atoms have moved 0.8 Å off their sites, and two O have formed a bond of 1.49 Å. At a charge of +1, with one unpaired electron and 91% of the atoms' spin on two O, it has 6 O at 2.19 to 2.31 Å, where In had 6 O at 2.14 to 2.22 Å, and lies 0.3 Å off the site, and 2 O atoms have moved 0.9 Å off their sites, and two O have formed a bond of 1.33 Å. At a charge of +2, with two unpaired electrons and 79% of the atoms' spin on three O, it has 6 O at 2.18 to 2.33 Å, where In had 6 O at 2.14 to 2.22 Å, and lies 0.3 Å off the site, and 2 O atoms have moved 0.9 Å off their sites, and two O have formed a bond of 1.32 Å.", "At a charge of +4 the run of a structure that isn't among the stable ones in r²SCAN didn't finish soundly, and is left out.", "The defect's own relaxation in HSE06 gained 0.28 eV at +2, 0.13 eV at +1, 0.05 eV at 0, 0.42 eV at −1 and 0.03 eV at −2. With self-interaction taken out, the study in r²SCAN traps a hole 1.58 eV from the valence-band top, at a charge of −1. Methods can differ by half an eV or more on such a carrier, even on one structure.", "The following capture's numbers are only for information, and aren't settled, since one of its two states isn't counted as stable. At a charge of −1 the defect can capture an electron from the conduction-band bottom, which frees 1.25 eV. The atoms then move, by 3.2 amu^½ Å in mass-weighted distance, and give 1.17 eV to phonons, so the emission peaks at 0.08 eV. Of that relaxation, 0.25 eV is the correction for the cell's size, mostly for the ions' polarisation beyond it. The motion and its forces are only those within the cell. By the forces that set off that motion, the phonons' mean energy is 44 meV, and so the Huang–Rhys factor is 26. That makes the band 0.54 eV wide at half its height in the cold, and 0.64 eV at 300 K. The two states' parabolas cross 0.00 eV up, which is the classical barrier to capture without light. Any error in HSE06's gap passes into these energies. This capture is at the level (−1/−2), 1.34 eV above the valence-band top and 1.25 eV below the conduction-band bottom. That isn't among the levels above, since the state at a charge of −1 misses being stable by 0.22 eV where it comes nearest. In that state, with one unpaired electron and 77% of the atoms' spin on one O, it has 6 O at 2.20 to 2.54 Å, where In had 6 O at 2.14 to 2.22 Å.", "That near the valence-band top, and at so high a charge, (+2/+1) may not lie in the gap at all, given the error of the correction for the cell's size.", "The levels on the other site are only for information, and are from r²SCAN's energies in the first supercell, counted from HSE06's valence-band top. On In1 it costs 0.14 eV more in mid-gap, and has (+1/−1) unsettled at 0.90 eV; (−1/−2) at 1.51 eV.", "Each charge's spin was chosen at a k-point that splits degenerate levels, and in PBEsol unless another came close there, so a higher one may be the true one. This Na has no valence electron left to give once the defect's charge is −2, so at 0 the further holes are on the host's atoms. Only the nearest neighbours are listed, so longer bonds may be left out. An element's sites are numbered in the order in which the structure lists them.", "HSE06 often makes so wide a gap too narrow, by a few tenths of an eV or, in the widest, by over 2 eV, so levels may lie further from one edge or both than is given, and one just inside the true gap may be missed.", "The functionals r²SCAN, HSE06 and DD-RSH-CAM agree that this defect can turn negative (an acceptor level), but not on whether it can also turn positive (a donor level): in r²SCAN it is stable at a charge of 0, −1 and −2; in HSE06 at +2, +1, 0 and −2; in DD-RSH-CAM at +2, +1, 0, −1 and −2. A level counts here however deep it is, and needn't dope the crystal. In r²SCAN a state at a disputed charge isn't counted, so that difference may not be real. Further charges may be stable in each. Of the levels that can be compared, (+2/+1) differs most: HSE06 and DD-RSH-CAM put it 5% and 34% of the way up their gaps, and differ by 29% of the gap. These results aren't independent: each hybrid starts from r²SCAN's structures and spins and tries no other charge, and r²SCAN takes HSE06's band edges.", "Across a series of dopants on In's site in this crystal, r²SCAN and HSE06 mostly agree on the trend of the levels that both give as values. Among 13 dopants, 40 pairs of those levels have the same charges and lie at least 5% of the gap apart in some functional, and both put 38 of these pairs in the same order. That leaves out any level that one of them doesn't settle, on which they may agree less. On whether a dopant can turn positive, negative, both or neither anywhere in the gap, they agree for 12 of the 14 whose stable charges both give. DD-RSH-CAM has too few of those levels to be compared."]}, "run_times": {"this_property": ["Our DFT code, r²SCAN single point (40 atoms, 3×3×3 k-mesh): 7 s on 4 vCPUs (AMD EPYC).", "Our DFT code, HSE06 single point with band energies (40 atoms, 3×3×3 k-mesh, bands at 4 k-points): 1.7 min on 32 vCPUs (AMD EPYC).", "Our DFT code, r²SCAN single point with band energies (40 atoms, 32 k-points, bands at 4 k-points): 18 s on 4 vCPUs (AMD EPYC).", "Our DFT code, r²SCAN DFPT Γ-point phonons, permittivity and Born charges with their ground state (40 atoms, 3×3×3 k-mesh, further k-points of its own for the field's response): 2.6 min on 16 vCPUs (AMD EPYC).", "pydefect, finite-size charge corrections, 99 runs: 2 to 5 s each on 4 vCPUs, summing to 4.2 min.", "Its runs, timed or not, include those on the perfect crystal, and the semilocal search for the defect's structures."]}}